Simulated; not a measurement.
{"what": "the Al 2p, Zn 2p and O 1s XPS lines at a defect", "defect": "a vacancy of O", "passivant": "2 Al in place of 2 Hf beside it", "place": "0.1 Å into the amorphous HfO₂ from interface 1, amorphous In₃GaZn₂O₈ under amorphous HfO₂", "stack": "amorphous HfO₂ on amorphous In₃GaZn₂O₈", "series": ["XPS lines: the passivants of one O vacancy (at O113, a vacancy of O) in a stack of amorphous HfO₂ on amorphous In₃GaZn₂O₈, by the passivant"], "model": "The clean cell has 260 atoms and is 11.0 × 11.0 Å in the plane. It repeats 14 Å of amorphous In₃GaZn₂O₈ and 12 Å of amorphous HfO₂, with no vacuum. The periodic stack has 14 Å of amorphous In₃GaZn₂O₈ and 12 Å of amorphous HfO₂, with two abrupt interfaces and no hydrogen. Both glasses were melted and quenched together, with walls to keep their cations from mixing, on the learned potential NEP89, and then annealed on the learned potential PET-MAD, while a restraint kept the layers from polarising along the normal. This one was chosen from 8 that r²SCAN relaxed, by their energies, gaps, built-in fields and odd coordinations. It was quenched as InGaZnO₄, and In then replaced half of the Ga, evenly in depth and on the sites with more neighbours. r²SCAN aged it by keeping whichever of 812 local disturbances lowered it, and relaxed its atoms and its period at a fixed area. The glass rearranged on that replacement, with atoms moving by up to 2.3 Å, so a site may have other neighbours than in the InGaZnO₄ stack. The disorder of so small a cell leaves a built-in field of about 0.4 V/nm in the amorphous In₃GaZn₂O₈, in r²SCAN. It is one model of many possible local structures.", "method": "XPS binding energies by ΔSCF in VASP 6.6.1, with plane waves to 420 eV and PAW potentials, in the screened hybrid HSE06, the meta-GGA r²SCAN and the GGA PBEsol, each self-consistent. A binding energy is the total energy with one core electron taken from one atom, less the ground state's, with the atoms held. The valence electrons relax about the hole. The hole is spherical and has no spin, and the other core electrons are frozen, so there are no multiplets, spin–orbit splittings, satellites or widths. The structures were relaxed beforehand in our DFT code's HSE06. The runs have the one k-point (¼, ¼, ¼). The electron leaves the cell, and the hole's periodic images are removed by this study's own solution of Komsa and Pasquarello's model, with the layers' calculated optical permittivities. That leaves a lone hole at its nearest interface, with the thick layer on each side going on for ever, and with any layer of under 8.5 Å between them as it is. No layer has free carriers. The defect has the lowest form that a search found near its site, from starts that were built by rule or proposed by learned potentials. It's named as it was built, and its bonds show what it became. Only a few of the added and near atoms have a hole. Most near ones were picked for a bond to an added atom or for the largest change of their potential in our DFT code, so they aren't typical. Each charge has the spin that a search for lower electronic states found in our DFT code, and keeps it with the hole. Of the charges that stayed at the defect, those given are up to three that HSE06 has lowest as the Fermi level crosses the upper half of the gap of amorphous In₃GaZn₂O₈, with the one at its top, and the neutral one of a bare O vacancy. None under −4 was tried, and those over +4 only for some impurities and added protons. The defect's own images are removed by that model too, with static permittivities, and its cell is lined up with the clean stack at the far atoms. The PAW files are Al_GW, Ga_d, Hf_sv_GW, In_d, O and Zn. VASP's warning from BRMIX comes once, as a charged cell's run starts from neutral atoms' densities, and is harmless there. Where mixing didn't settle, a run went on by direct minimisation, and any error from FEXCP is that first try's.", "known_errors": "Against measurements, this study's HSE06 values (r²SCAN's at metals) were off on average by 0.32 eV (28.4%) in 55 shifts of atoms at interfaces or defects (with the right sign in 50 of the 51 of 0.3 eV or more), 0.33 eV (12.1%) in 16 shifts between layers (with the right sign in 16 of the 16 of 0.3 eV or more) and 0.42 eV (42% of a typical shift of 1 eV) in 38 lines counted from another element's or from a metal's Fermi level. Our marks are 25% with nine right signs in ten for each of the first two groups, and 0.5 eV for the third. By those, the first misses. Without GeO₂'s values, whose miss led us to change Ge's PAW file, the first group was 0.29 eV (26.6%) off, and the first misses. 49 more measured values have no calculated one. A measured peak's assignment to a bonding is itself often inferred, and some were measured on another shell, as Ga's and Ge's 3d. Of the shifts in the first two groups, O's 12 were 0.50 eV (32.1%) off. As a test of the frozen core, HSE06's shifts between gas molecules were set against all-electron ΔSCF in PySCF: Al 2p was, on average over 2 shifts, 0.15 eV (12%) off; Zn 2p was, on average over 2 shifts, 0.07 eV (5%) too small; O 1s was, on average over 15 shifts, 0.02 eV (1%) off. In r²SCAN, a cell of twice the area moved six shifts in three clean stacks by up to 0.04 eV (4% of a shift of 1 eV), and a 4 × 4 mesh of k-points by up to 0.01. A shift between two layers includes this model's interface dipole. Its error can only be judged from the band offsets, which have the functional's own error too. Over this study's defects the size checks average 0.02, 0.03 and 0.07 eV at charges 0, ±1 and ±2 (about 9, 3 and 6% of the initial-state changes), though far-reaching forms have none. At ±3 and ±4, where few have one, the correction for the defect's images averages 0.4 eV (25%). No higher charge has one, so those are the least sure. ", "notes": ["With the defect in charge 0, Al261 lies 1.5 Å from the site of Hf144, on which it was put; 6 bonds beyond the defect's own atoms have formed or broken, so the changes include a rearrangement of the stack."], "conventions": "A shift is positive where the binding energy is higher, and counts from a layer's mean line in the clean stack: Zn 2p and O 1s from that of the amorphous In₃GaZn₂O₈ and O 1s from that of the amorphous HfO₂. A mean line is that of the layer's regular inner atoms, with their mean initial state and the mean screening of up to three of them. A shift's initial-state part is that of the core's Kohn–Sham level in the ground state, and its final-state part is the rest, which comes from how the hole is screened. Where both layers have an element, each atom's shift counts from the layer in which it lies. No shift between the two layers is given, since this model's interface dipole is probably far from a real stack's. Each binding energy is calculated as a difference from the same line in a gas, and put on an absolute scale by the measured Al 2p at 79.33 eV in Al(C₅H₇O₂)₃ (as given in Schaaf, Lawrence Berkeley Laboratory preprint LBL-4176, 1975, on an old scale that is probably about 0.2 eV low), Zn 2p₃/₂ at 1029.1 eV in Zn (as given in J. Chem. Phys., 68, 696, 1978) and O 1s at 539.9 eV in H₂O (as given in Huang, J. Chem. Theory Comput., 20, 7990, 2024). A shift uses no measured value. The valence edge of amorphous In₃GaZn₂O₈ is its bulk's, at the layer's middle in the clean stack, in each functional's own bands, and a crystal's includes spin–orbit coupling. Its distance from this cell's last filled level is our DFT code's, with r²SCAN's for PBEsol. A measurement from the Fermi level is higher by that level's height over the edge. An IAO charge is an atom's charge in our DFT code's intrinsic atomic orbitals, in HSE06, without the hole. Atoms keep their numbers in the clean stack. A depth counts from the plane that divides two layers, which an interface's own atoms can lie on either side of. Interface 1 is amorphous In₃GaZn₂O₈ under amorphous HfO₂. Interface 2 is amorphous In₃GaZn₂O₈ over amorphous HfO₂. Added atoms follow the last. A change is an atom's binding energy with the defect, less its own in the clean stack. Places in Å count from the defect's centre, with z across the layers.", "mean_lines_of_the_clean_stack": [{"line": "Zn 2p", "layer": "amorphous In₃GaZn₂O₈", "inner_atoms": 9, "of_which_a_hole_counts_in_the_mean": 3, "shift_eV": "the zero", "Zn 2p₃/₂ binding energy from the valence edge of amorphous In₃GaZn₂O₈, eV": {"HSE06": 1019.09, "r²SCAN": 1019.82, "PBEsol": 1019.96}, "standard_deviation_of_their_initial_state_shifts_in_PBEsol_eV": 0.28, "slope_of_the_layer's_initial_state_shifts_along_z_in_PBEsol_eV_per_nm": -0.44, "part of the line that is screening by the other layers, in the continuum model, eV": 0.0}, {"line": "O 1s", "layer": "amorphous In₃GaZn₂O₈", "inner_atoms": 45, "of_which_a_hole_counts_in_the_mean": 3, "shift_eV": "the zero", "O 1s binding energy from the valence edge of amorphous In₃GaZn₂O₈, eV": {"HSE06": 527.84, "r²SCAN": 528.68, "PBEsol": 529.04}, "standard_deviation_of_their_initial_state_shifts_in_PBEsol_eV": 0.3, "slope_of_the_layer's_initial_state_shifts_along_z_in_PBEsol_eV_per_nm": -0.44, "part of the line that is screening by the other layers, in the continuum model, eV": 0.0}, {"line": "O 1s", "layer": "amorphous HfO₂", "inner_atoms": 43, "of_which_a_hole_counts_in_the_mean": 3, "shift_eV": "the zero", "standard_deviation_of_their_initial_state_shifts_in_PBEsol_eV": 0.28, "slope_of_the_layer's_initial_state_shifts_along_z_in_PBEsol_eV_per_nm": 0.06, "part of the line that is screening by the other layers, in the continuum model, eV": 0.0}], "the_same_atoms_in_the_clean_stack": [{"atom": "Zn51", "place": "1.4 Å into the amorphous In₃GaZn₂O₈ from interface 1", "bonds_angstrom": {"O257": 1.884, "O113": 1.94, "O114": 1.943, "O95": 2.036}, "iao_charge": 1.53, "Zn 2p shift, eV": {"HSE06": -0.24, "r²SCAN": -0.24, "PBEsol": -0.19}, "parts_of_PBEsol's_shift_eV": {"initial_state": -0.13, "final_state": -0.06}}, {"atom": "O193", "place": "2.0 Å into the amorphous HfO₂ from interface 1", "bonds_angstrom": {"Zn57": 2.0, "Hf144": 2.146, "Hf179": 2.2, "Hf178": 2.224}, "iao_charge": -0.89, "O 1s shift, eV": {"HSE06": 0.05, "r²SCAN": 0.05, "PBEsol": 0.08}, "parts_of_PBEsol's_shift_eV": {"initial_state": 0.19, "final_state": -0.11}}], "with_the_defect": [{"charge": "0", "net_spin_moment_mu_B": 0, "place": "1.1 Å into the amorphous HfO₂ from interface 1", "new_bonds_angstrom": {"Zn57–O237": 2.0, "O88–Al262": 1.77, "O91–Al261": 1.8, "O97–Al261": 1.9, "O117–Al262": 2.06, "O128–Al261": 1.91, "O137–Al262": 1.82, "Hf171–O255": 2.71, "O193–Al261": 1.79, "O193–Al262": 1.82, "O242–Al261": 1.9, "O242–Al262": 1.88}, "broken_bonds_angstrom": {"In9–O218": 2.88, "Zn57–O117": 2.88, "O129–Hf171": 2.94, "Hf179–O193": 3.61}, "atoms_with_a_hole": [{"atom": "Al262", "which": "added", "place": "2.1 Å into the amorphous HfO₂ from interface 1", "bonds_angstrom": {"O88": 1.772, "O137": 1.816, "O193": 1.818, "O242": 1.882, "O117": 2.059}, "iao_charge": 1.19, "Al 2p binding energy on a scale that puts the mean O 1s line of the amorphous HfO₂ at 531 eV, eV": {"HSE06": 74.47, "r²SCAN": 74.47, "PBEsol": 74.35}}, {"atom": "Zn51", "which": "3.4 Å from the defect's centre", "place": "1.6 Å into the amorphous In₃GaZn₂O₈ from interface 1", "bonds_angstrom": {"O257": 1.824, "O114": 1.871, "O95": 1.932}, "bond_angles_degrees": [91, 126, 130], "iao_charge": 1.52, "Zn 2p shift, eV": {"HSE06": 0.8, "r²SCAN": 0.74, "PBEsol": 0.72}, "parts_of_PBEsol's_shift_eV": {"initial_state": 0.81, "final_state": -0.09}, "change_eV": {"HSE06": 1.04, "r²SCAN": 0.98, "PBEsol": 0.9}, "parts_of_PBEsol's_change_eV": {"initial_state": 0.94, "final_state": -0.04}}, {"atom": "O193", "which": "bonded to the added Al", "place": "1.2 Å into the amorphous HfO₂ from interface 1", "bonds_angstrom": {"Al261": 1.785, "Al262": 1.818, "Zn57": 1.882}, "bond_angles_degrees": [94, 122, 140], "iao_charge": -1.06, "O 1s shift, eV": {"HSE06": -0.12, "r²SCAN": -0.06, "PBEsol": -0.07}, "parts_of_PBEsol's_shift_eV": {"initial_state": -0.55, "final_state": 0.48}, "change_eV": {"HSE06": -0.16, "r²SCAN": -0.11, "PBEsol": -0.15}, "parts_of_PBEsol's_change_eV": {"initial_state": -0.74, "final_state": 0.59}}], "near_atoms_angstrom": {"O193": [-0.12, 0.98, 0.02], "Al262": [-1.02, -0.33, 0.91], "O242": [0.35, -1.39, 0.18], "Al261": [1.46, 0.16, 0.11], "O97": [1.82, -0.13, 1.95], "O88": [-0.83, 0.22, 2.58], "Zn57": [-0.84, 2.71, -0.22], "O91": [2.55, -0.53, -1.15], "O137": [-2.29, -1.61, 1.02], "O117": [-2.7, 0.86, 0.97], "O128": [2.6, 1.65, 0.44], "Zn51": [-1.95, -0.15, -2.76], "O212": [1.09, 0.81, -3.24], "O257": [-3.31, -0.22, -1.54], "Hf147": [2.66, -2.52, -0.79], "O252": [-0.43, -2.48, 2.9], "Hf163": [0.5, -0.78, 3.82], "Hf179": [2.33, 2.05, 2.44], "Hf174": [-3.99, -0.56, 0.43], "Hf164": [-2.47, 1.55, 2.85], "O114": [-1.2, -1.61, -3.65]}, "PBEsol's initial-state changes of the near atoms' lines, with no hole, eV": {"O193 1s": -0.74, "O242 1s": -0.12, "O97 1s": 0.02, "O88 1s": 0.03, "Zn57 2p": -0.61, "O91 1s": -0.18, "O137 1s": -0.22, "O117 1s": -0.38, "O128 1s": -0.19, "Zn51 2p": 0.94, "O212 1s": -0.55, "O257 1s": 0.53, "Hf147 4f": 0.0, "O252 1s": -0.16, "Hf163 4f": 0.37, "Hf179 4f": -0.38, "Hf174 4f": 0.13, "Hf164 4f": 0.0, "O114 1s": 0.09}}], "agreement_of_the_functionals_on_the_changes": {"margin": 0.1, "all methods": {"on_each_atom's_sign": {"agree": 2, "disagree": 0}, "on_each_pair's_order": {"agree": 1, "disagree": 0}}, "r²SCAN against HSE06": {"on_each_atom's_sign": {"agree": 2, "disagree": 0}, "on_each_pair's_order": {"agree": 1, "disagree": 0}, "mean_difference": -0.005, "mean_absolute_difference_as_percent_of_the_mean_size": 9.2, "mean_absolute_difference_in_changes_between_atoms_as_percent_of_their_mean_size": 9.2}, "PBEsol against HSE06": {"on_each_atom's_sign": {"agree": 2, "disagree": 0}, "on_each_pair's_order": {"agree": 1, "disagree": 0}, "mean_difference": -0.065, "mean_absolute_difference_as_percent_of_the_mean_size": 12.5, "mean_absolute_difference_in_changes_between_atoms_as_percent_of_their_mean_size": 12.5}}, "median minutes for one hole on 32 CPUs, with each functional starting from the last one's orbitals": {"PBEsol": 8.9, "r²SCAN": 8.3, "HSE06": 99.2}, "run_times": ["single points of the ground state in VASP, in PBEsol, then r²SCAN, then HSE06, 2 runs (259 to 260 atoms): 6,523 to 9,295 s each on 32 vCPUs (AMD EPYC).", "single points with a core hole in VASP, in PBEsol, then r²SCAN, then HSE06, 14 runs (259 to 260 atoms): 4,225 to 14,204 s each on 32 vCPUs (AMD EPYC, Intel Xeon)."]}